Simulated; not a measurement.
{"formula": "ZrCu3Al2", "space_group": "P6/mmm", "property": "optical response and colour of a metal", "method": {"name": "r²SCAN", "program": "dft", "known_error": "In our tests on 21 metals, its reflectance near 633 nm missed the measured one by 4 percentage points in the median, but by 19 to 28 in copper, TiN and AuAl₂, and in an earlier test by 38 in VN."}, "notes": ["The spectrum is that of independent particles, without local fields or spin–orbit coupling. The free electrons' damping isn't calculated, but taken as 0.1 eV. The transitions between bands are smeared by 0.1 eV, and their lifetimes, which would smooth peaks and dips, are left out.", "A reflectance is a flat surface's at normal incidence, and the colour is that of its mirror reflection in daylight. They and ε are means over polarisations. The film is free-standing and has that mean ε, and the sunlight is AM1.5G. The sphere is far smaller than the wavelength, and a value for a range is a mean over photon energy.", "r²SCAN puts the filled d bands of Cu too high, so any transitions from them begin too low, in a true metal by some tenths of an eV. These are the figures of the magnetic order that is given, and can change much with that order. The plasma energy and colour can be far off if the moments are false.", "The lowest plasmon is taken as the first energy at which ε₁ rises through zero with an ε₂ under 2, or under 5 if that zero is sharp. The strongest peak of energy loss can lie far higher. Over 8 eV ε₁ often grazes zero, so the plasmon can be many eV wide, and another zero could have counted. Its energy hasn't been tested against measurement."], "caution": "The crystal's structure or ground state is in some doubt; see the notes after the results.", "values": {"unscreened_plasma_energy_of_free_electrons_eV": 4.23, "polarisation_of_plasmon_and_onset": "none, as they are those of the mean ε", "lowest_plasmon_eV": 15.63, "interband_onset_eV": null, "reflectance_percent": {"450 nm": 41, "550 nm": 45, "633 nm": 51, "650 nm": 52}, "permittivity_at_633_nm": {"ε1": -2.4, "ε2": 13}, "interband_ε2": {"0.5 eV": 69, "0.75 eV": 47, "1 eV": 35, "1.25 eV": 25, "1.5 eV": 18, "2 eV": 13, "3 eV": 9.4, "5 eV": 12}, "plasmonic_quality_−ε1/ε2_at_633_nm": 0.18, "colour_CIELAB": {"L*": 73, "a*": 2, "b*": 6, "C*": 6}, "sunlight_absorbed_by_an_opaque_piece_percent": 43, "daylight_through_a_10_nm_film_percent": 35, "width_of_hyperbolic_range_eV": 0.0, "absorption_of_a_small_sphere_in_water_um2_per_um3": {"400 to 700 nm": 19, "700 to 1350 nm": 6.4}, "mean_interband_ε2_from_800_to_2500_nm": 36}, "structure": {"cell": {"a": 5.089, "c": 3.919}, "sites": [["Zr", "1a", 0, 0, 0], ["Cu", "3g", 0.5, 0, 0.5], ["Al", "2c", "1/3", "2/3", 0]], "relaxed_in": "r²SCAN", "starting_structure": "a calculated one from the Alexandria database"}, "ground_state": {"method": "r²SCAN", "program": "dft", "energy_above_hull_meV_per_atom": 90, "magnetic_order": "ferromagnetic"}, "notes_on_the_results": {"notes": ["The free electrons' plasma energy is 4.23 eV (4.2 across c and 4.3 along c). The mean ε₁ first rises through zero at 2.20 eV, but with an ε₂ of 12 that is too damped to count as a plasmon. The lowest zero that is sharp, or has little loss, is the plasmon at 15.63 eV.", "Up to 8 eV, the mean ε₂ of the transitions between bands has a local peak of 16 at 4.1 eV. It is already over 1 at 0.3 eV, the lowest energy that is looked at, so no onset is given. A clear window, in which it stays under 1 just above the plasmon, is looked for only where the plasmon lies under 5 eV.", "At 633 nm, depending on the polarisation, it reflects 48% across c and 56% along c, a contrast of 7 points by the unrounded values.", "Between 0.5 and 5 eV, a small sphere of it in water absorbs with its most prominent peak at 2.84 eV, where its cross-section for each volume is 25 μm² per μm³ and ε is 1.0 + 9.8i for the polarisation that absorbs most. By 5 eV that cross-section has risen further, to 49. The sphere's plasmon needs ε₁ near −3.5 and a small ε₂.", "From 4.00 eV to 4.56 eV, ε₁ is negative for one polarisation and positive for another, and that is the widest of several such stretches. But to count as hyperbolic it has to be larger in size than ε₂ in both, and no such range is 0.05 eV wide. Within that stretch it comes nearest at 4.21 eV, where ε is 2.6 + 15i across c and −3.0 + 17i along c.", "The remaining notes are on the crystal's structure and ground state.", "DFT often gives a metal weak moments that the real one lacks, so this one's may not be real."]}, "run_times": {"this_property": ["r²SCAN single point with independent-particle optics (6 atoms, 1,300 k-points, 72 bands, k·p interpolation between the k-points, spin-polarised): 2.0 min on 4 vCPUs (Intel Xeon)."]}}